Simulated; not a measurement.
{"formula": "SrCaO2", "space_group": "I4_1/amd", "property": "point defect", "of": {"defect": "La on Sr's site"}, "method": {"name": "r²SCAN supercell at one k-point, searched from several starting structures in PBEsol, corrected for its size, and set against HSE06's band edges", "program": "VASP 6.6.1, with our DFT code for the band edges and the permittivity, and pydefect 0.10.1 for the correction"}, "notes": ["Charges from +2 to −1 were calculated, in a supercell of 64 atoms whose images lie 10.0 Å apart. There, at one mean-value k-point, away from Γ, VASP relaxed twelve defect structures with PBEsol, and then, with r²SCAN, the best at each charge that the defect held. A relaxation stops, often at its first step in the second functional, once it is predicted to gain under 4 meV more in the first or 8 meV in the second, and that gain is counted. One that runs out of steps may have up to 50 meV left. The size correction (after Kumagai and Oba) uses a static permittivity of 16 to 22 by axis.", "The remaining notes are on the crystal's structure and ground state.", "The gap in r²SCAN is typically 20 to 30% too narrow, by our tests."], "caution": "Some of these results are doubtful; see the notes after them.", "values": {"host_band_gap_eV": 5.02, "stable_charges": [1, 0], "further_charges_may_be_stable": true, "transition_levels": [{"charges": "+1/0", "above_valence_band_eV": 5.0, "below_conduction_band_eV": 0.02, "kind": "shallow donor"}], "formation_energy_with_fermi_level_at_valence_band_top_eV": {"+2": -3.76, "+1": -4.07, "0": 0.93}, "formation_energy_with_fermi_level_in_mid_gap_eV": -1.56, "growth_for_these_energies": {"favours_the_defect": "most", "chemical_potentials_from_elements_at_0_K_eV": {"La": -0.28, "Sr": 0.0}, "in_equilibrium_with": ["the phases into which the crystal would decompose, in its place", "elemental Sr", "solid SrO from the Materials Project", "solid La₂O₃ from the Materials Project"]}}, "structure": {"origin_choice": 2, "cell": {"a": 5, "c": 9.926}, "sites": [["Sr", "4a", 0, 0.75, 0.125], ["Ca", "4b", 0, 0.25, 0.375], ["O", "8e", 0, 0.25, 0.1351]], "relaxed_in": "r²SCAN", "starting_structure": "a calculated one from the Alexandria database"}, "ground_state": {"method": "r²SCAN", "program": "our DFT code", "energy_above_hull_meV_per_atom": 35, "magnetic_order": "none"}, "notes_on_the_results": {"notes": ["Aligned by the mean electrostatic potential, HSE06's valence-band top lies 0.73 eV below r²SCAN's, and its conduction-band bottom 0.35 eV above r²SCAN's, whose gap is 3.94 eV with the supercell's settings. Unless it is said below, a deep level stays put while those edges move, so its depth changes by that edge's shift.", "The level (+1/0) is shallow: no deeper state of its electron was found by a search that began in PBEsol, and a hydrogen-like model with a calculated band mass of 0.54 free-electron masses binds it by roughly 0.019 eV.", "At a charge of +1, it has 6 O at 2.43 to 2.47 Å, where Sr had 6 O at 2.50 to 2.58 Å.", "These energies put the crystal 35 meV per atom above its competing phases of other formulas, so it is taken as level with them, which narrows the chemical potentials' range or fixes them.", "Where La has a partly filled d or f shell, its levels are less sure, since r²SCAN misplaces such a shell. At a charge of −1 the extra electrons spread widely from each of the search's usual starting structures that settled in PBEsol, whose conduction band lies too low. So four distorted starting structures were relaxed again at a k-point where that band lies 0.76 eV higher. None gave a settled structure with those electrons localised in the gap. A DX centre isn't ruled out.", "O₂ is taken as no richer than at 1000 K and 1 bar, and all else is at 0 K. With the Fermi level less than 4.07 eV above the valence-band top its energy is below zero, so it would form until it had pushed the Fermi level back.", "At a charge of +2, where it isn't stable, the last carriers may be the band's own, which only so small a cell holds near the defect. Only the nearest neighbours are listed, so longer bonds may be left out. HSE06 often makes so wide a gap too narrow, by a few tenths of an eV or, in the widest, by over 2 eV, so levels may lie further from one edge or both than is given, and one just inside the true gap may be missed. The edges' error also passes into the formation energies of charged states, and of those with a shallow or localised carrier.", "The remaining notes are on the crystal's structure and ground state.", "Another structure of this formula, one from Alexandria in space group R-3m, lies 6 meV per atom below the crystal."], "on_the_method": {"known_error": "Twenty donors' levels were 0.15 eV from measured ones on average, but the seven deeper than 0.1 eV were 0.4 off and the worst 1.4; formation energies were 0.5 eV off for Schottky and Frenkel pairs, nearly all in halides, and a like calculation of neutral oxygen vacancies was 0.8 eV off."}}, "run_times": {"this_property": ["Our DFT code, r²SCAN single point (8 atoms, 75 k-points): 4 s on 4 vCPUs (AMD EPYC).", "Our DFT code, HSE06 single point with band energies (8 atoms, 75 k-points, bands at 1 k-point): 17 s on 16 vCPUs (AMD EPYC).", "Our DFT code, r²SCAN single point with band energies (8 atoms, 147 k-points, bands at 4 k-points): 5 s on 4 vCPUs (AMD EPYC).", "Our DFT code, r²SCAN DFPT Γ-point phonons, permittivity and Born charges with their ground state (8 atoms, 75 k-points, further k-points of its own for the field's response): 26 s on 4 vCPUs (AMD EPYC).", "pydefect, finite-size charge corrections, 13 runs: 2 to 3 s each on 4 vCPUs (AMD EPYC), summing to 32 s.", "Its runs, timed or not, include those on the perfect crystal, and any on an element, but not those behind its hull of competing phases."]}}